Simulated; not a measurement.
{"formula": "Ca2PbAlF9", "space_group": "P-1", "property": "Bader charges", "method": {"name": "r²SCAN+rVV10, with Bader's analysis of the density", "program": "our DFT code", "known_error": "In our tests on over 100 crystals, our DFT code's and VASP's mean charges of an element differed by 0.01 e in the median, and by about 0.3 e at most, in perchlorates, where our DFT code's match a calculation with all the electrons."}, "notes": ["Sites are numbered by element in the order of the structure's list, and are given only where an element's atoms differ by 0.05 e or more.", "A Bader charge is not an oxidation state: in a salt it's usually smaller, and in an alloy it also counts how the atoms share the space.", "Our own script averages the atoms' charges, and gives any maximum of the density on a bond between two like atoms of a non-metal or metalloid to those atoms.", "The values leave out spin–orbit coupling.", "The remaining notes are on the crystal's structure and ground state.", "Without spin–orbit coupling, the gap in r²SCAN+rVV10 of a halide of Tl or Pb is typically about 10% too narrow.", "With spin–orbit coupling a gap in r²SCAN+rVV10 is usually too narrow, so it needn't be nearer the real one than the gap without."], "values": {"mean_charges_e": {"Ca": 1.69, "Pb": 1.66, "Al": 2.63, "F": -0.85}, "charges_of_unlike_sites_e": {"F1": -0.85, "F2": -0.87, "F3": -0.86, "F4": -0.84, "F5": -0.84, "F6": -0.81, "F7": -0.88, "F8": -0.87, "F9": -0.86}, "mean_basin_volumes_Å3": {"Ca": 11.1, "Pb": 21.1, "Al": 3.0, "F": 13.6}}, "structure": {"cell": {"a": 5.318, "b": 5.321, "c": 12.128, "alpha": 91.74, "beta": 100.88, "gamma": 91.45}, "sites": [["Ca", "2i", 0.0417, 0.2587, 0.1144], ["Ca", "2i", 0.4493, 0.2344, 0.8861], ["Pb", "2i", 0.2771, 0.7761, 0.6043], ["Al", "2i", 0.2042, 0.7074, 0.3188], ["F", "2i", 0.0415, 0.9089, 0.4018], ["F", "2i", 0.0855, 0.3915, 0.7783], ["F", "2i", 0.1538, 0.4496, 0.4053], ["F", "2i", 0.2506, 0.0108, 0.0054], ["F", "2i", 0.2516, 0.507, 0.001], ["F", "2i", 0.2547, 0.8874, 0.7897], ["F", "2i", 0.2591, 0.9518, 0.2251], ["F", "2i", 0.3732, 0.4977, 0.2351], ["F", "2i", 0.4954, 0.2029, 0.592]], "relaxed_in": "r²SCAN+rVV10", "starting_structure": "a measured one from the Crystallography Open Database"}, "ground_state": {"method": "r²SCAN+rVV10", "program": "our DFT code", "energy_above_hull_meV_per_atom": 0, "magnetic_order": "none"}, "run_times": {"this_property": ["Our DFT code, r²SCAN+rVV10 single point with Bader charges (26 atoms, 140 k-points): 23 s on 16 vCPUs (AMD EPYC)."]}}